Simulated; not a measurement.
{"formula": "LiZr2(AsO4)3", "space_group": "R-3c", "property": "band gap under pressure", "method": {"name": "r²SCAN, from cells of slightly less and more volume with the shape and atoms relaxed, at 0 K", "program": "dft", "known_error": "In our tests of r²SCAN on nine mostly stiff crystals without moments, the gap's dE/d ln V was on average 1.0 eV from the measured one and its dE/dP 7 meV per GPa, though a soft crystal's error per GPa can be many times that."}, "notes": ["The remaining notes are on the crystal's structure and ground state.", "A real form can lie above another if it is made at high pressure or temperature. DFT can also misrank two forms, as r²SCAN puts rutile above anatase, and hcp Co above bcc.", "The gap in r²SCAN is typically 20 to 30% too narrow, by our tests."], "caution": "Some of these results are doubtful; see the notes after them.", "values": {"gap_slope_with_pressure_meV_per_GPa": 5.7, "gap_slope_with_log_volume_eV": -0.38, "least_direct_gap_slope_with_log_volume_eV": -0.38, "hydrostatic_bulk_modulus_GPa": 66.7}, "structure": {"cell": {"a": 9.205, "c": 22.167}, "sites": [["Li", "6b", 0, 0, 0], ["Zr", "12c", 0, 0, 0.1404], ["As", "18e", 0.2947, 0, 0.25], ["O", "36f", 0.0038, 0.1902, 0.3113], ["O", "36f", 0.0186, 0.1809, 0.9229]], "relaxed_in": "r²SCAN", "starting_structure": "a calculated one from the Materials Project"}, "ground_state": {"method": "r²SCAN", "program": "dft", "energy_above_hull_meV_per_atom": 16, "band_gap_eV": 4.63, "magnetic_order": "none"}, "notes_on_the_results": {"notes": ["With 2% less and more volume (steps of 0.02 in ln V), and the shape and atoms relaxed, the pressure changes by +1.39 and −1.28 GPa, which is a bulk modulus of 66.7 GPa. Each 1% of volume changes a by 0.18% and c by 0.63%.", "The r²SCAN gap changes by +9 meV when squeezed and by −6 meV when stretched, so dE/d ln V is −0.38 eV and dE/dP is 5.7 meV per GPa.", "The gap stays direct, so the least direct gap has nearly the same slope.", "A slope of under 1 eV in the volume is within the method's error, so even its sign is unsure.", "The remaining notes are on the crystal's structure and ground state.", "The crystal lies 16 meV per atom above another structure of this formula, one from the Materials Project in space group P2_1/c."]}, "run_times": {"this_property": ["r²SCAN relaxation in a fixed cell, 5 runs (36 atoms, 4×4×4 k-mesh): from 13 s (2 steps) to 25 s (5 steps) on 16 vCPUs (AMD EPYC), summing to 99 s.", "r²SCAN single point with band energies, 3 runs (36 atoms, bands at 24 k-points): from 10 s (16 k-points) to 12 s (3×3×3 k-mesh) on 16 vCPUs (AMD EPYC), summing to 33 s.", "Together these used 35 vCPU-minutes."]}}